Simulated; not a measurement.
{"formula": "K2SnSbH", "space_group": "P2_1/m", "property": "Bader charges", "method": {"name": "r²SCAN+rVV10, with Bader's analysis of the density", "program": "our DFT code", "known_error": "In our tests on over 100 crystals, our DFT code's and VASP's mean charges of an element differed by 0.01 e in the median, and by about 0.3 e at most, in perchlorates, where our DFT code's match a calculation with all the electrons."}, "notes": ["A Bader charge is not an oxidation state: in a salt it's usually smaller, and in an alloy it also counts how the atoms share the space.", "Our own script averages the atoms' charges, and gives any maximum of the density on a bond between two like atoms of a non-metal or metalloid to those atoms.", "The values leave out spin–orbit coupling.", "The remaining notes are on the crystal's structure and ground state.", "Without spin–orbit coupling, a narrow gap in r²SCAN+rVV10 of a compound of Sb, Te, Hg or Tl can be too wide as well as too narrow."], "values": {"mean_charges_e": {"K": 0.77, "Sn": 0.05, "Sb": -1.07, "H": -0.52}, "mean_basin_volumes_Å3": {"K": 23.9, "Sn": 39.7, "Sb": 54.9, "H": 13.8}}, "structure": {"cell": {"a": 6.857, "b": 4.395, "c": 10.612, "beta": 102.56}, "sites": [["K", "2e", 0.1997, 0.25, 0.4105], ["K", "2e", 0.7076, 0.25, 0.9319], ["Sn", "2e", 0.6645, 0.25, 0.3167], ["Sb", "2e", 0.1586, 0.25, 0.7965], ["H", "2e", 0.416, 0.25, 0.2079]], "relaxed_in": "r²SCAN+rVV10", "starting_structure": "a calculated one from the Alexandria database"}, "ground_state": {"method": "r²SCAN+rVV10", "program": "our DFT code", "energy_above_hull_meV_per_atom": 0, "magnetic_order": "none"}, "run_times": {"this_property": ["Our DFT code, r²SCAN+rVV10 single point with Bader charges (10 atoms, 140 k-points): 7 s on 16 vCPUs (AMD EPYC)."]}}